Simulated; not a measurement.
{"what": "the O 1s and Hf 4f XPS lines at a defect", "defect": "a dangling bond on O, backed by two Hf", "place": "1.2 Å into the amorphous HfO₂ from interface 1, monolayer MoS₂ under amorphous HfO₂", "stack": "amorphous HfO₂ on monolayer MoS₂", "series": ["XPS lines: the dangling bonds of one stack, in a stack of amorphous HfO₂ on monolayer MoS₂", "XPS lines: the dangling bond left at site 192 in a stack of amorphous HfO₂ on monolayer MoS₂, and in stacks of the same bonding, by the sheet's metal"], "model": "The clean cell has 198 atoms and is 12.7 × 11.0 Å in the plane. It repeats 6 Å of monolayer MoS₂ and 13 Å of amorphous HfO₂, with no vacuum. The periodic stack alternates unstrained monolayer MoS₂ with amorphous HfO₂, whose outermost O atoms are 11 Å apart, across van der Waals gaps. One S atom has a weak bond of 2.9 Å to an exposed Hf. The oxide's faces have 2.9 hydroxyl groups per nm². The oxide was melted and quenched alone, between flat walls, on the learned potential NEP89, and then annealed on the learned potential PET-MAD, while a restraint kept the film from polarising along the normal. This one was chosen from 8 that r²SCAN+rVV10 relaxed, by their energies, gaps, built-in fields and odd coordinations. r²SCAN+rVV10 aged it by keeping whichever of 252 local disturbances lowered it without ordering the glass further, and relaxed its atoms and its period. It is one model of many possible local structures.", "method": "XPS binding energies by ΔSCF in VASP 6.6.1, with plane waves to 420 eV and PAW potentials, in the screened hybrid HSE06, the meta-GGA r²SCAN and the GGA PBEsol, each self-consistent. A binding energy is the total energy with one core electron taken from one atom, less the ground state's, with the atoms held. The valence electrons relax about the hole. The hole is spherical and has no spin, and the other core electrons are frozen, so there are no multiplets, spin–orbit splittings, satellites or widths. The structures were relaxed beforehand in our DFT code's HSE06 with D3(BJ). The runs have the one k-point (¼, ¼, ¼). The electron leaves the cell, and the hole's periodic images are removed by this study's own solution of Komsa and Pasquarello's model, with the layers' calculated optical permittivities. That leaves a lone hole at its nearest interface, with the thick layer on each side going on for ever, and with any layer of under 8.5 Å between them as it is. No layer has free carriers. That model has 0.9 Å of vacuum on each side of the monolayer, which best fitted the calculated potential about holes in such stacks. The defect has the lowest form that a search found near its site, from starts that were built by rule or proposed by learned potentials. It's named as it was built, and its bonds show what it became. Only a few of the added and near atoms have a hole. Most near ones were picked for a bond to an added atom or for the largest change of their potential in our DFT code, so they aren't typical. Each charge has the spin that a search for lower electronic states found in our DFT code, and keeps it with the hole. Of the charges that stayed at the defect, those given are up to three that HSE06 has lowest as the Fermi level crosses the gap of monolayer MoS₂, with the one at its top, and the neutral one of a bare O vacancy. None under −4 was tried, and those over +4 only for some impurities and added protons. The defect's own images are removed by that model too, with static permittivities, and its cell is lined up with the clean stack at the far atoms. The PAW files are H, Hf_sv_GW, Mo_sv, O and S_GW. VASP's warning from BRMIX comes once, as a charged cell's run starts from neutral atoms' densities, and is harmless there. Where mixing didn't settle, a run went on by direct minimisation, and any error from FEXCP is that first try's.", "known_errors": "Against measurements, this study's HSE06 values (r²SCAN's at metals) were off on average by 0.32 eV (28.4%) in 55 shifts of atoms at interfaces or defects (with the right sign in 50 of the 51 of 0.3 eV or more), 0.33 eV (12.1%) in 16 shifts between layers (with the right sign in 16 of the 16 of 0.3 eV or more) and 0.42 eV (42% of a typical shift of 1 eV) in 38 lines counted from another element's or from a metal's Fermi level. Our marks are 25% with nine right signs in ten for each of the first two groups, and 0.5 eV for the third. By those, the first misses. Without GeO₂'s values, whose miss led us to change Ge's PAW file, the first group was 0.29 eV (26.6%) off, and the first misses. 49 more measured values have no calculated one. A measured peak's assignment to a bonding is itself often inferred, and some were measured on another shell, as Ga's and Ge's 3d. Of the shifts in the first two groups, O's 12 were 0.50 eV (32.1%) off. As a test of the frozen core, HSE06's shifts between gas molecules were set against all-electron ΔSCF in PySCF: O 1s was, on average over 15 shifts, 0.02 eV (1%) off; Hf 4f was, on average over 3 shifts, 0.29 eV (21%) too large. In r²SCAN, a cell of twice the area moved six shifts in three clean stacks by up to 0.04 eV (4% of a shift of 1 eV), and a 4 × 4 mesh of k-points by up to 0.01. A shift between two layers includes this model's interface dipole. Its error can only be judged from the band offsets, which have the functional's own error too. Over this study's defects the size checks average 0.02, 0.03 and 0.07 eV at charges 0, ±1 and ±2 (about 9, 3 and 6% of the initial-state changes), though far-reaching forms have none. At ±3 and ±4, where few have one, the correction for the defect's images averages 0.4 eV (25%). No higher charge has one, so those are the least sure. ", "notes": ["An unpaired electron splits the lines of the atoms that it lies on, and the values are of the mean.", "No value is given where it wasn't run, as r²SCAN's hole had drawn electrons into an empty level. That is so in HSE06 for O137 in charge 0.", "No value is given where the hole pulls an empty level under the filled ones, and draws electrons into it, which sudden photoemission need not do. That is so in r²SCAN and PBEsol for O137 in charge 0 and Hf70 in charge 0."], "conventions": "A shift is positive where the binding energy is higher, and counts from a layer's mean line in the clean stack: O 1s and Hf 4f from that of the amorphous HfO₂. A mean line is that of the layer's regular inner atoms, with their mean initial state and the mean screening of up to three of them. A shift's initial-state part is that of the core's Kohn–Sham level in the ground state, and its final-state part is the rest, which comes from how the hole is screened. Each binding energy is calculated as a difference from the same line in a gas, and put on an absolute scale by the measured O 1s at 539.9 eV in H₂O (as given in Huang, J. Chem. Theory Comput., 20, 7990, 2024). A shift uses no measured value. The valence edge of monolayer MoS₂ is the lone sheet's, at the layer's middle in the clean stack, in each functional's own bands, and a crystal's includes spin–orbit coupling. Its distance from this cell's last filled level is our DFT code's, with r²SCAN's for PBEsol. A measurement from the Fermi level is higher by that level's height over the edge. An IAO charge is an atom's charge in our DFT code's intrinsic atomic orbitals, in HSE06, without the hole. Atoms keep their numbers in the clean stack. A depth counts from the plane that divides two layers, which an interface's own atoms can lie on either side of. Interface 1 is monolayer MoS₂ under amorphous HfO₂. Interface 2 is monolayer MoS₂ over amorphous HfO₂. Added atoms follow the last. A change is an atom's binding energy with the defect, less its own in the clean stack. Places in Å count from the defect's centre, with z across the layers. A size check is what a cell of twice the area, relaxed again, would add to a line's initial-state part, going by the potential at that atom in our DFT code's HSE06. The values don't include it.", "mean_lines_of_the_clean_stack": [{"line": "Hf 4f", "layer": "amorphous HfO₂", "inner_atoms": 26, "of_which_a_hole_counts_in_the_mean": 3, "shift_eV": "the zero", "Hf 4f binding energy from the valence edge of monolayer MoS₂, less that of gaseous HfF₄ from the vacuum, eV": {"HSE06": -10.77, "r²SCAN": -10.34, "PBEsol": -10.14}, "standard_deviation_of_their_initial_state_shifts_in_PBEsol_eV": 0.25, "slope_of_the_layer's_initial_state_shifts_along_z_in_PBEsol_eV_per_nm": 0.07, "part of the line that is screening by the other layers, in the continuum model, eV": 0.0}, {"line": "O 1s", "layer": "amorphous HfO₂", "inner_atoms": 63, "of_which_a_hole_counts_in_the_mean": 3, "shift_eV": "the zero", "O 1s binding energy from the valence edge of monolayer MoS₂, eV": {"HSE06": 528.33, "r²SCAN": 528.68, "PBEsol": 529.02}, "standard_deviation_of_their_initial_state_shifts_in_PBEsol_eV": 0.26, "slope_of_the_layer's_initial_state_shifts_along_z_in_PBEsol_eV_per_nm": 0.07, "part of the line that is screening by the other layers, in the continuum model, eV": 0.0}], "the_same_atoms_in_the_clean_stack": [{"atom": "O137", "place": "1.2 Å into the amorphous HfO₂ from interface 1", "bonds_angstrom": {"H192": 0.96, "Hf70": 2.113, "Hf60": 2.179}, "bond_angles_degrees": [99, 115, 128], "iao_charge": -0.79, "O 1s shift, eV": {"HSE06": 1.06, "r²SCAN": 1.05, "PBEsol": 0.92}, "parts_of_PBEsol's_shift_eV": {"initial_state": 0.39, "final_state": 0.53}}, {"atom": "Hf70", "place": "1.4 Å into the amorphous HfO₂ from interface 1", "bonds_angstrom": {"O128": 1.93, "O127": 1.939, "O126": 1.973, "O137": 2.113, "O155": 2.424, "S30": 2.925}, "iao_charge": 1.49, "Hf 4f shift, eV": {"HSE06": -0.16, "r²SCAN": -0.17, "PBEsol": -0.17}, "parts_of_PBEsol's_shift_eV": {"initial_state": -0.14, "final_state": -0.03}}], "with_the_defect": [{"charge": "0", "net_spin_moment_mu_B": 1, "hirshfeld_spins_in_dft's_HSE06": {"O137": 0.82}, "Fermi levels at which our DFT code's HSE06 has it lowest of the charges that stayed at the defect, in eV over the valence edge of monolayer MoS₂ where that layer comes nearest, in a gap of 2.12 eV": [0.0, 0.43], "place": "1.2 Å into the amorphous HfO₂ from interface 1", "atoms_with_a_hole": [{"atom": "O137", "which": "0.0 Å from the defect's centre", "place": "1.2 Å into the amorphous HfO₂ from interface 1", "bonds_angstrom": {"Hf70": 2.145, "Hf60": 2.223}, "bond_angles_degrees": [96], "iao_charge": -0.5, "size_check_eV": -0.01}, {"atom": "Hf70", "which": "2.1 Å from the defect's centre", "place": "1.4 Å into the amorphous HfO₂ from interface 1", "bonds_angstrom": {"O128": 1.93, "O127": 1.944, "O126": 1.974, "O137": 2.145, "O155": 2.364, "S30": 2.936}, "iao_charge": 1.48, "Hf 4f shift, eV": {"HSE06": -0.2}, "change_eV": {"HSE06": -0.05}, "size_check_eV": -0.01}], "near_atoms_angstrom": {"O137": [0.0, 0.0, 0.0], "Hf70": [1.64, 1.36, 0.23], "Hf60": [0.06, -0.83, 2.06], "O157": [-1.52, 0.77, 1.82], "O127": [2.67, -0.26, -0.08], "O170": [-1.48, -1.91, 1.17], "O126": [1.44, 0.83, 2.12], "S46": [0.26, -1.13, -2.7], "O155": [-0.08, 2.94, 0.56], "O161": [1.66, -2.04, 2.08], "S18": [-1.36, 1.64, -2.68], "Hf73": [-3.07, -0.66, 1.48], "H191": [-0.01, 3.55, -0.19], "S30": [1.81, 1.62, -2.69], "Hf53": [-2.47, 2.71, 1.31], "O172": [-0.17, 0.05, 3.96], "O128": [3.03, 2.69, 0.01]}, "PBEsol's initial-state changes of the near atoms' lines, with no hole, eV": {"O137 1s": 0.0, "Hf70 4f": -0.17, "Hf60 4f": -0.11, "O157 1s": 0.28, "O127 1s": 0.15, "O170 1s": -0.15, "O126 1s": -0.13, "S46 2p": -0.08, "O155 1s": 0.04, "O161 1s": -0.06, "S18 2p": -0.05, "Hf73 4f": 0.03, "S30 2p": -0.06, "Hf53 4f": 0.03, "O172 1s": -0.02, "O128 1s": -0.06}}, {"charge": "−1", "net_spin_moment_mu_B": 0, "Fermi levels at which our DFT code's HSE06 has it lowest of the charges that stayed at the defect, in eV over the valence edge of monolayer MoS₂ where that layer comes nearest, in a gap of 2.12 eV": [0.44, 2.12], "place": "1.2 Å into the amorphous HfO₂ from interface 1", "atoms_with_a_hole": [{"atom": "O137", "which": "0.0 Å from the defect's centre", "place": "1.2 Å into the amorphous HfO₂ from interface 1", "bonds_angstrom": {"Hf70": 1.972, "Hf60": 1.983}, "bond_angles_degrees": [102], "iao_charge": -0.78, "O 1s shift, eV": {"HSE06": -1.62, "r²SCAN": -1.57, "PBEsol": -1.5}, "parts_of_PBEsol's_shift_eV": {"initial_state": -1.24, "final_state": -0.26}, "change_eV": {"HSE06": -2.68, "r²SCAN": -2.62, "PBEsol": -2.42}, "parts_of_PBEsol's_change_eV": {"initial_state": -1.63, "final_state": -0.79}, "size_check_eV": -0.01}, {"atom": "Hf70", "which": "2.0 Å from the defect's centre", "place": "1.4 Å into the amorphous HfO₂ from interface 1", "bonds_angstrom": {"O127": 1.942, "O137": 1.972, "O126": 1.981, "O128": 1.999, "O155": 2.547, "S30": 2.915}, "iao_charge": 1.44, "Hf 4f shift, eV": {"HSE06": -0.87, "r²SCAN": -0.85, "PBEsol": -0.8}, "parts_of_PBEsol's_shift_eV": {"initial_state": -0.76, "final_state": -0.04}, "change_eV": {"HSE06": -0.72, "r²SCAN": -0.68, "PBEsol": -0.63}, "parts_of_PBEsol's_change_eV": {"initial_state": -0.62, "final_state": -0.01}, "size_check_eV": -0.02}], "near_atoms_angstrom": {"O137": [0.0, 0.0, 0.0], "Hf70": [1.47, 1.31, 0.15], "Hf60": [-0.14, -0.68, 1.86], "O126": [1.3, 0.9, 2.08], "O157": [-1.79, 0.9, 1.85], "O170": [-1.75, -1.79, 1.1], "O127": [2.76, -0.11, -0.13], "S46": [0.0, -1.16, -2.75], "O155": [-0.34, 3.06, 0.56], "O161": [1.45, -1.97, 1.99], "S30": [1.56, 1.59, -2.75], "S18": [-1.61, 1.61, -2.73], "H191": [-0.24, 3.62, -0.23], "Hf73": [-3.3, -0.54, 1.46], "Hf89": [3.39, -1.51, 1.02], "O172": [-0.39, 0.13, 3.88], "H193": [2.01, -3.35, -0.41]}, "PBEsol's initial-state changes of the near atoms' lines, with no hole, eV": {"O137 1s": -1.63, "Hf70 4f": -0.62, "Hf60 4f": -0.49, "O126 1s": -0.31, "O157 1s": -0.16, "O170 1s": -0.3, "O127 1s": -0.29, "S46 2p": -0.29, "O155 1s": -0.26, "O161 1s": -0.25, "S30 2p": -0.18, "S18 2p": -0.15, "Hf73 4f": -0.21, "Hf89 4f": -0.23, "O172 1s": -0.31}}], "agreement_of_the_functionals_on_the_changes": {"margin": 0.1, "all methods": {"on_each_atom's_sign": {"agree": 2, "disagree": 0}, "on_each_pair's_order": {"agree": 1, "disagree": 0}}, "r²SCAN against HSE06": {"on_each_atom's_sign": {"agree": 2, "disagree": 0}, "on_each_pair's_order": {"agree": 1, "disagree": 0}, "mean_difference": 0.05, "mean_absolute_difference_as_percent_of_the_mean_size": 2.9, "mean_absolute_difference_in_changes_between_atoms_as_percent_of_their_mean_size": 1.0}, "PBEsol against HSE06": {"on_each_atom's_sign": {"agree": 2, "disagree": 0}, "on_each_pair's_order": {"agree": 1, "disagree": 0}, "mean_difference": 0.175, "mean_absolute_difference_as_percent_of_the_mean_size": 10.3, "mean_absolute_difference_in_changes_between_atoms_as_percent_of_their_mean_size": 8.7}}, "median minutes for one hole on 32 CPUs, with each functional starting from the last one's orbitals": {"PBEsol": 3.4, "r²SCAN": 4.7, "HSE06": 29.8}, "run_times": ["single points of the ground state in VASP, in PBEsol, then r²SCAN, then HSE06, 3 runs (197 to 198 atoms): 2,902 to 4,676 s each on 32 vCPUs (AMD EPYC, Intel Xeon).", "single points with a core hole in VASP, in PBEsol, then r²SCAN, then HSE06, 11 runs (197 to 198 atoms): 1,695 to 6,500 s each on 32 vCPUs (AMD EPYC).", "single points with a core hole in VASP, in PBEsol, then r²SCAN (197 atoms): 978 s on 32 vCPUs (AMD EPYC)."]}